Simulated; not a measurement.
{"formula": "Bi6ZnO7(PO4)2", "space_group": "C2", "property": "effective masses", "method": {"name": "r²SCAN without spin–orbit coupling or phonons, as the bare bands' conductivity masses, averaged over each edge's carriers at 300 K", "program": "The DFT code and BoltzTraP2 26.3.1"}, "notes": ["A carrier's mass is the harmonic mean over directions.", "The distance to the next band is the least at one k-point, among the states within 0.1 eV of the edge.", "Spin–orbit coupling on its heavy atoms can change the masses markedly.", "Values are capped at 50 mₑ. A heavier mass is only rough, and the interpolation's noise can make it far too light.", "Coordinates of k are in the reciprocal axes of the conventional cell.", "The remaining notes are on the crystal's structure and ground state.", "With spin–orbit coupling a gap in r²SCAN is usually too narrow, so it needn't be nearer the real one than the gap without."], "caution": "Some of these results are doubtful; see the notes after them.", "structure": {"cell": {"a": 15.232, "b": 5.456, "c": 17.123, "beta": 104.6}, "sites": [["Bi", "4c", 0.0219, 0, 0.4039], ["Bi", "4c", 0.0278, 0.543, 0.7444], ["Bi", "4c", 0.0709, 1.0072, 0.924], ["Bi", "4c", 0.0958, 0.5032, 0.0881], ["Bi", "4c", 0.1429, 0.0201, 0.244], ["Bi", "4c", 0.2083, 0.4855, 0.3904], ["Zn", "4c", 0.1893, 0.9761, 0.77], ["P", "4c", 0.1389, 0.4371, 0.5754], ["P", "4c", 0.2163, 0.4667, 0.8979], ["O", "2a", 0, 0.26, 0], ["O", "2a", 0, 0.7502, 0], ["O", "4c", 0.0229, 0.7373, 0.1612], ["O", "4c", 0.0327, 0.2333, 0.1595], ["O", "4c", 0.0516, 0.3837, 0.6044], ["O", "4c", 0.0688, 0.911, 0.7099], ["O", "4c", 0.0924, 0.7201, 0.3375], ["O", "4c", 0.0944, 0.2102, 0.3365], ["O", "4c", 0.1409, 0.2719, 0.5026], ["O", "4c", 0.1438, 0.7087, 0.5553], ["O", "4c", 0.1754, 0.6945, 0.8462], ["O", "4c", 0.176, 0.4502, 0.9706], ["O", "4c", 0.1808, 0.2386, 0.8438], ["O", "4c", 0.1795, -0.0239, 0.0835], ["O", "4c", 0.2063, 0.4034, 0.2646], ["O", "4c", 0.2222, 0.3598, 0.6449]], "relaxed_in": "r²SCAN", "starting_structure": "a calculated one from the Materials Project"}, "values": {"electron_mass_mₑ": 0.78, "electron_masses_by_direction_mₑ": {"along b": 0.45, "at 3° from the normal to the ab plane": 0.71, "at 3° from a": 4.3}, "electron_density_of_states_mass_mₑ": 1.0, "effective_density_of_conduction_states_at_300_K_per_cm3": 2.6e+19, "conduction_bottom_at": "near k = (0.12, 0, −0.51)", "distance_to_the_next_conduction_band_eV": 0.38, "hole_mass_mₑ": 7.5, "hole_masses_by_direction_mₑ": {"along a": 4.6, "along b": 5.9, "normal to the ab plane": "over 50"}, "hole_density_of_states_mass_mₑ": 6.9, "effective_density_of_valence_states_at_300_K_per_cm3": 4.6e+20, "valence_top_at": "near k = (0.12, 0, −0.51)", "distance_to_the_next_valence_band_eV": 0.0}, "ground_state": {"method": "r²SCAN", "program": "dft", "energy_above_hull_meV_per_atom": 0, "magnetic_order": "none"}, "notes_on_the_results": {"notes": ["Holes, whose edge lies at a point near k = (0.12, 0, −0.51): 4.60 mₑ along a, 5.90 along b and 86 normal to the ab plane, with a harmonic mean of 7.53. Their density-of-states mass, with all bands and valleys, is 6.94 mₑ. At the edge's own wavevector, the next band lies 0.06 eV lower. Among the states within 0.1 eV of the edge, that vertical distance falls to zero.", "The remaining notes are on the crystal's structure and ground state.", "The ground state's band edges weren't searched for again with spin–orbit coupling, so its gap with that may be too wide.", "Without spin–orbit coupling, a wide gap in r²SCAN of an oxide of Bi is typically within about 10% of the measured edge of absorption."], "on_the_method": {"known_error": "We have no test on bands as narrow as its holes', whose masses depend strongly on the functional, and whose real carriers often hop as small polarons."}}, "run_times": {"this_property": ["r²SCAN single point with band energies, 6 runs (48 atoms, 25 k-points): from 17 s (bands at 1 k-point) to 4.5 min (bands at 320 k-points) on 16 vCPUs (AMD EPYC), summing to 15 min.", "BoltzTraP2, band interpolation and Boltzmann transport (48 atoms, 11 bands, 409 irreducible k-points): 4 s on 4 vCPUs (AMD EPYC).", "Together these used 4.1 vCPU-hours."]}}